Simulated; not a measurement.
{"material": "amorphous Hf₇₃Ta₂₀Al₇ oxide", "family": "amorphous high-κ oxides", "design": {"base": "Hf", "second": "Al", "second_percent": 7, "third": "Ta", "third_percent": 20, "fourth": null, "fourth_percent": 0, "nitrogen": 0}, "nominal_atomic_percent": {"Al": 2.28, "Hf": 23.82, "O": 67.37, "Ta": 6.53}, "method": "One cell of this glass, which learned potentials quenched from the melt and DFT then relaxed. One cell's values scatter about the glass's. Springs kept the hot anions from pairing. So fast a quench leaves more disorder than a real glass has, and the composition may really crystallise or unmix. VASP then calculated the cells in r²SCAN+rVV10 at one k-point, without spin. A cell counts as relaxed if no force is over 0.15 eV/Å. A learned potential proposes how the ions follow a strain or a field, and directions in which it slides are pinned. That can leave one cell's modulus a fifth too high. The moduli are Voigt's averages, an upper bound. Neighbours are counted within 1.32 times the cation's usual distance to its three nearest anions, and their means are over the cations. The mean bond length averages each kind of bond's median. The formation energy is from the elements' crystals and molecules, whose runs had their own cutoff and k-meshes, with no correction. The electrons' responses are plain r²SCAN's. The spectrum is of independent electrons on a finer mesh, with the empty bands raised by HSE06's shift. Tauc's line is fitted where α is 30,000 to 200,000 per cm, and no gap is given where it ends well below the cells' lowest transitions. The index is at 633 nm, from ε∞ in a finite field, with that spectrum's dispersion.", "check_against_measurements": {"summary": "Against measurements on dense films and bulk glasses of oxides and oxynitrides, this method's mean error, and its root-mean-square error in a change, were: density 1% low and 5% (45 cases); Young's modulus 18% low and 21% (29 cases); index 1% high and 3% (34 cases); dielectric constant κ 3% low and 37% (76 cases); Tauc gap 13% low and 23% (31 cases, and 1 with no value). Over amorphous materials of all sorts, they were 1% high and 2% for 50 bond lengths, and 1% high and 13% for 53 coordination numbers. No formation energy or thermal conductivity was compared.", "properties": {"density": {"bar": "met", "least_change_taken_as_resolved": "12%"}, "Young's modulus": {"bar": "missed, with an error in a change of 21% (23% among films), against a bar of 11% and 64% for predicting no change", "least_change_taken_as_resolved": "26%"}, "refractive index": {"bar": "missed, with an error in a change of 4.1% among films, against a bar of 3.5% and 19% for predicting no change", "least_change_taken_as_resolved": "7%"}, "dielectric constant κ": {"bar": "missed, with an error in a change of 37% (45% among films), against a bar of 15% and 90% for predicting no change", "least_change_taken_as_resolved": "57%"}, "Tauc gap": {"bar": "missed, with an error in a change of 23%, against a bar of 9% and 39% for predicting no change", "least_change_taken_as_resolved": "26%"}, "mean bond length": {"bar": "missed, with an error in a change of 2.7% among films, against a bar of 2% and 22% for predicting no change", "least_change_taken_as_resolved": "4%"}, "mean coordination number": {"bar": "missed, with an error in a change of 13% (15% among films), against a bar of 10% and 69% for predicting no change", "least_change_taken_as_resolved": "17%"}}}, "atoms_in_the_cell": {"Al": 2, "Hf": 24, "O": 66, "Ta": 6}, "density_g_per_cm3": 9.256, "youngs_modulus_gpa": 165.959, "mean_coordination": 6.406, "mean_bond_length_angstrom": 2.074, "formation_energy_ev_per_atom": -3.567, "static_dielectric_constant": 19.839, "refractive_index": 2.132, "tauc_gap_ev": 4.834, "bulk_modulus_gpa": 126.628, "shear_modulus_gpa": 64.749, "electronic_dielectric_constant": 4.401, "hse06_gap_between_levels_at_gamma_ev": 4.694, "failures": [], "structure_from_the_learned_potential": {"cubic_cell_side_angstrom": 10.597, "positions_angstrom": {"Al": [[3.914, 5.73, 2.875], [0.929, 0.38, 0.036]], "Hf": [[3.111, 5.609, 10.005], [5.801, 8.066, 9.314], [5.774, 5.553, 6.517], [9.39, 2.65, 5.578], [5.699, 0.541, 2.372], [2.204, 2.704, 8.252], [7.425, 0.333, 9.294], [6.771, 3.493, 3.781], [4.385, 1.037, 10.203], [1.349, 7.806, 4.48], [5.793, 8.256, 4.421], [0.962, 7.898, 10.248], [8.539, 8.96, 1.09], [8.936, 1.698, 1.175], [3.513, 10.131, 7.018], [0.853, 0.828, 3.421], [8.636, 6.422, 4.188], [1.197, 4.466, 4.501], [3.161, 8.829, 1.955], [10.338, 5.253, 1.559], [3.789, 2.769, 4.944], [6.391, 6.085, 1.37], [2.81, 2.969, 1.538], [6.184, 0.758, 5.79]], "O": [[7.287, 0.473, 7.366], [2.32, 8.655, 6.111], [9.455, 3.611, 1.055], [6.885, 7.888, 0.537], [8.263, 5.831, 2.223], [7.168, 0.117, 0.922], [2.355, 3.252, 6.257], [4.653, 9.575, 3.322], [1.648, 0.535, 6.576], [9.315, 10.203, 2.582], [4.065, 5.547, 7.779], [6.831, 4.578, 0.088], [5.359, 1.823, 3.971], [2.863, 7.548, 0.371], [6.739, 6.327, 4.872], [4.718, 2.102, 1.402], [5.594, 4.735, 2.736], [4.336, 1.343, 6.316], [9.048, 4.474, 8.74], [1.943, 6.92, 8.595], [9.945, 7.162, 8.625], [9.728, 9.416, 7.039], [3.481, 4.94, 1.303], [3.3, 0.895, 8.542], [0.312, 2.643, 4.281], [5.367, 3.96, 5.364], [4.411, 10.127, 0.977], [8.502, 4.327, 4.432], [7.679, 8.616, 5.728], [6.032, 2.059, 9.419], [1.034, 5.778, 0.122], [5.029, 6.418, 10.201], [2.471, 1.333, 0.418], [9.121, 6.426, 6.415], [3.167, 4.537, 4.005], [9.509, 10.477, 10.547], [5.151, 9.56, 5.941], [4.037, 8.399, 8.082], [7.494, 2.222, 5.338], [10.441, 4.295, 6.203], [1.211, 4.083, 2.36], [2.64, 1.869, 3.369], [5.547, 10.1, 9.313], [1.67, 6.204, 5.823], [0.755, 1.562, 9.134], [9.963, 7.581, 0.924], [3.259, 3.477, 9.805], [7.466, 2.124, 2.48], [7.863, 8.888, 9.076], [4.471, 7.004, 5.62], [1.456, 9.497, 0.958], [0.335, 1.373, 1.603], [9.969, 8.187, 4.485], [8.459, 2.059, 9.81], [0.98, 9.672, 9.074], [1.767, 9.603, 3.557], [6.71, 7.086, 7.752], [7.752, 8.201, 3.164], [2.593, 7.089, 3.124], [5.039, 7.151, 2.623], [6.938, 10.389, 4.096], [1.251, 4.47, 8.455], [0.07, 5.955, 3.647], [9.859, 0.532, 4.857], [9.692, 1.708, 7.278], [6.687, 4.191, 7.67]], "Ta": [[8.745, 9.668, 4.347], [7.308, 3.553, 9.286], [0.222, 0.249, 7.692], [8.522, 7.976, 7.44], [3.034, 6.999, 7.036], [10.325, 5.369, 7.832]]}}, "structure_relaxed_by_dft": {"cubic_cell_side_angstrom": 10.515, "positions_angstrom": {"Al": [[3.843, 5.632, 2.699], [0.892, 0.562, 0.075]], "Hf": [[3.049, 5.414, 9.789], [5.736, 8.061, 9.328], [5.774, 5.474, 6.514], [9.27, 2.728, 5.683], [5.642, 0.586, 2.362], [2.323, 2.497, 8.029], [7.432, 0.343, 9.203], [6.716, 3.581, 3.819], [4.398, 1.274, 10.057], [1.327, 7.705, 4.295], [5.721, 8.183, 4.332], [0.888, 7.882, 10.05], [8.498, 8.951, 1.311], [8.869, 1.702, 1.325], [3.407, 10.024, 6.967], [0.729, 0.745, 3.531], [8.567, 6.45, 4.274], [1.153, 4.411, 4.476], [3.159, 8.763, 1.774], [10.202, 5.299, 1.551], [3.722, 2.73, 4.925], [6.363, 6.036, 1.314], [2.659, 2.888, 1.751], [6.056, 0.822, 5.815]], "O": [[7.241, 0.264, 7.232], [2.258, 8.596, 5.954], [9.313, 3.624, 1.156], [6.863, 7.882, 0.59], [8.189, 5.844, 2.261], [7.182, 0.135, 0.98], [2.266, 3.318, 6.125], [4.621, 9.482, 3.23], [1.684, 0.68, 6.46], [9.291, 10.318, 2.859], [4.042, 5.53, 7.691], [6.857, 4.582, 0.002], [5.268, 1.782, 4.004], [2.795, 7.421, 0.189], [6.636, 6.105, 4.759], [4.637, 2.14, 1.452], [5.506, 4.682, 2.625], [4.227, 1.453, 6.484], [9.232, 4.443, 8.856], [1.695, 6.707, 8.31], [9.746, 7.094, 8.711], [9.394, 9.315, 6.738], [3.336, 4.761, 1.148], [3.2, 0.618, 8.61], [0.166, 2.634, 4.271], [5.287, 3.912, 5.377], [4.33, 10.188, 0.931], [8.487, 4.333, 4.485], [7.536, 8.243, 5.636], [6.153, 2.067, 9.219], [0.889, 5.732, 10.486], [4.99, 6.361, 10.128], [2.392, 1.626, 0.29], [9.206, 6.378, 6.439], [3.134, 4.379, 3.81], [9.567, 10.399, 0.138], [5.022, 9.54, 5.849], [3.919, 8.301, 8.031], [7.414, 2.222, 5.316], [10.446, 4.262, 6.345], [1.107, 4.115, 2.38], [2.548, 1.752, 3.478], [5.548, 10.091, 9.288], [1.742, 6.127, 5.633], [0.756, 1.377, 8.934], [9.972, 7.624, 1.032], [3.69, 3.269, 9.272], [7.322, 2.159, 2.527], [7.828, 8.841, 9.058], [4.463, 6.951, 5.536], [1.587, 9.53, 0.633], [0.419, 1.451, 1.699], [9.901, 8.197, 4.412], [8.487, 2.011, 9.868], [0.767, 9.356, 8.55], [1.728, 9.477, 3.32], [6.606, 7.025, 7.762], [7.706, 8.224, 3.191], [2.547, 6.965, 2.932], [4.964, 7.091, 2.515], [6.881, 10.301, 4.195], [1.487, 4.262, 8.543], [0.041, 5.968, 3.651], [9.911, 0.525, 5.173], [9.391, 1.694, 7.387], [6.959, 4.19, 7.505]], "Ta": [[8.644, 9.622, 4.673], [7.493, 3.549, 9.194], [0.128, 0.23, 7.421], [8.414, 7.819, 7.478], [3.025, 6.957, 6.877], [0.009, 5.366, 7.945]]}}, "run_times": ["melt and quench on the learned potential PET-MAD-S 1.6 (with VASP's single points, to correct its pressure), 6 runs (98 to 101 atoms): 4,696 to 9,468 s each on 4 vCPUs (AMD EPYC, Intel Xeon).", "r²SCAN+rVV10 relaxation in VASP, 6 runs (98 to 101 atoms): 376 to 922 s each on 16 vCPUs (AMD EPYC, Intel Xeon).", "r²SCAN response to a field in VASP, 4 runs (98 to 101 atoms): 1,075 to 1,925 s each on 16 vCPUs (AMD EPYC, Intel Xeon).", "r²SCAN+rVV10 force constants in VASP, 4 runs (98 to 101 atoms): 572 to 755 s each on 16 vCPUs (AMD EPYC, Intel Xeon).", "r²SCAN+rVV10 elastic constants in VASP, 6 runs (98 to 101 atoms): 635 to 1,213 s each on 16 vCPUs (AMD EPYC, Intel Xeon).", "HSE06 levels in VASP, 4 runs (98 to 101 atoms): 232 to 315 s each on 16 vCPUs (AMD EPYC, Intel Xeon).", "r²SCAN optical spectrum in VASP, 4 runs (98 to 101 atoms): 470 to 813 s each on 16 vCPUs (AMD EPYC, Intel Xeon)."]}